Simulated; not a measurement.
{"subject": "Zn₂SnO₄ with Sb on 12.5% of the Zn sites (3.1×10²¹ cm⁻³)", "series": ["Dopants on 12.5% of the Zn sites of Zn₂SnO₄ (3.1×10²¹ cm⁻³)", "Sb on Zn in Zn₂SnO₄"], "host": {"name": "Zn₂SnO₄", "space_group": "P4_122", "conventional_vectors_ang": {"a": [6.133, 0.0, 0.0], "b": [0.0, 6.133, 0.0], "c": [0.0, 0.0, 8.615]}, "about": "Its lattice was relaxed beforehand in our DFT code, with r²SCAN. It's an inverse spinel with its octahedral Zn and Sn ordered.", "conduction_edge_at": "Γ", "valence_edge_at": "0.56 of the way from Γ to Z"}, "cell": {"about": "One neutral dopant in a periodic cell with the undoped lattice, so the dopants form an ordered array, all of them substitutional, with no pairs, clusters or compensating defects. It doesn't show whether so much can be dissolved, or how much of it would be active in a real sample. In particular, one neutral dopant can't form a negative DX centre by taking another's electron.", "formula": "Zn7Sn4O16Sb", "nearest_dopants_apart_ang": 6.1, "vectors_ang": [[6.133, 0.0, 0.0], [0.0, 6.133, 0.0], [0.0, 0.0, 8.615]]}, "structure": {"method": "r²SCAN in VASP 6.6.1 (our patched build), on a k-mesh of 4×4×4, shifted off Γ, with our own optimiser. PBEsol first relaxed 12 starts with no symmetry in a cell of 56 atoms: the dopant on each of the 2 distinct sites, and on the best one or two, with its neighbours moved out or in, with a bond broken in either of two ways, and shaken. r²SCAN then relaxed the lowest few there, each with the symmetry that it nearly had, and the best once more with no symmetry and a bond stretched. That search was repeated in a cell of 28 atoms, where free electrons cost more, and its best form, if new, was tried too. The lowest, and up to five others that might be lower at this concentration, were then relaxed in this cell. A form with less symmetry is taken only if it's lower by about 0.03 eV. In r²SCAN, a dopant whose valence differs from the replaced atom's began with a moment, and unless one is given lost it, or was lower without it. A hybrid's own relaxation, which wasn't run, might trap a carrier that this leaves free.", "known_error": "The search can miss a lower form for a dopant with two or more spare electrons. ", "site": "Zn 4c, beside 4 O", "point_group": "2", "keeps_the_site's_symmetry": true, "dopant's_move_ang": 0.13, "bonds_ang": ["O 2.050", "O 2.050", "O 2.205", "O 2.205"], "the_replaced_atom's_bonds_ang": ["O 1.973", "O 1.973", "O 2.016", "O 2.016"], "atoms_near_the_dopant_ang": ["Sb 0.000 0.000 0.000", "O -0.156 -1.705 1.126", "O -1.705 -0.156 -1.126", "O 1.758 -0.218 -1.313", "O -0.218 1.758 1.313"], "other_forms": [{"energy_over_it_eV": 0.59, "site": "Zn 4a, beside 6 O", "point_group": "2", "keeps_the_site's_symmetry": true, "dopant's_move_ang": 0.13, "bonds_ang": ["O 2.120", "O 2.120", "O 2.270", "O 2.270", "O 2.409", "O 2.409"]}]}, "lattice_strain": {"method": "r²SCAN in VASP 6.6.1 (our patched build): the doped cell's stress, less the undoped cell's and corrected for the plane waves' cutoff and the forces left on its atoms, over the host's stiffness. This is the strain that would free the cell, to first order, averaged over the dopant's orientations. It includes the free carriers' own effect. The bands below are at the undoped lattice, and the gap's further change is the undoped host's under this strain, in r²SCAN.", "known_error": "Against measured lattices, for 17 dopants in Si, Ge, diamond, GaAs, GaSb and two oxides, the median error in the strain over the dopants' density was 0.25 Å³, or 9%, with every sign right, which passed our check. In those oxides, Nb's in SrTiO₃ was 1% too large, and Sn's in In₂O₃ 37% too small. It has no layered host.", "mean_linear_strain_percent": 1.642, "by_axis_percent": {"across c": 1.437, "along c": 2.054}, "linear_strain_over_the_dopants'_density_ang3": 5.32, "gap's_further_change_eV": -0.217}, "bands": {"method": "Each method is a self-consistent run in VASP 6.6.1 (our patched build) on the structure above, with a Gaussian smearing of 0.08 eV and no spin–orbit coupling. Our own script unfolds its orbitals by projecting them on the host's Bloch states. A doped cell's band edge is where most of the weight of the host's edge state has gone, so the dopant's own states may lie in the gap beyond it. Where the dopant splits degenerate states, an edge or valley is the mean of those that fold onto one k-point of the cell. Changes are from the same cell with no dopant, and an edge's own shift is against the mean potential at the cores of the host's atoms beyond the dopant's neighbours. A share on an atom is that of the weight within all the atoms' spheres. Carriers count as free where over half of their orbital (or 35%, if that gives a whole number of them) lies on the host's few states nearest the edge, or nearly all on its nearest dozen, and the edge itself holds some. Two filled orbitals that share one such state evenly count as one. The plane waves reach 430 eV, with the PAW files O_GW, Sb_GW, Sn_d and Zn_GW. The undoped host's Fermi surface for that many carriers comes from fine k-meshes of its primitive cell, in the same method, at 0 K, and gives the rigid bands' values. The unfolded band's shift and slope at one pair of k-points then give the values with the dopant, and those with the same carriers in a uniform background in its place. Those points lie away from the array's Bragg planes, on HSE06's surface for the nearest of 0.5, 1, 2 or 3 carriers in the cell. An ordered array also slows an orbital just by mixing in the host's states that it folds nearby, as a random alloy wouldn't. So the slope is divided by that which the same mixture of up to 14 of the nearest would have in the rigid bands. The Fermi level and the edges keep the array's repulsion between those states, except among nearly level ones, whose mean is taken. The optical mass is ne²/ε₀ωp², with ωp unscreened, so a measured plasma edge lies lower by about √ε∞. It has no enhancement by phonons. None of these functionals has the carriers' dynamical screening, which narrows a real doped crystal's gap, and only the hybrid has part of their exchange. The absorption edge is the lowest vertical transition that the carriers don't block, whether or not it's allowed, with no excitons or band tails. The band that holds no carriers is taken to shift as its edge does. Levels are from the doped cell's valence edge, and their ranges are over the k-points that were run. The dopant's own are the states with over a quarter of their weight on it, within the energies that were looked at. For these levels, an edge that isn't well defined is taken as the undoped cell's, aligned by the potential at the cores, or, in a cell with no free carriers or partly filled band, as its lowest empty level, if that is higher.", "known_error": "The masses missed our check against measured plasma energies: for 10 pairs of host and dopant, HSE06's median error was 32%, and the meta-GGAs' 19 to 34%. In HSE06, Mo in In₂O₃ got no mass, and counts as a miss. P in Ge was within 1%, Sn in In₂O₃ about 10% too light, C in GaAs 45% too heavy, and Nb in SrTiO₃ 65% too light. Two labs' masses for Al in ZnO themselves differ by a factor of 1.8. The rise of the absorption edge, or of the Fermi level over the valence edge, missed our check: for 10 donors in oxides and GaN, HSE06's was always above the measured one, by a median of 0.24 eV, or 82%, and the meta-GGAs' by 0.23 to 0.29 eV. It had the right order in 39 of the 41 pairs of one lab's samples that differ by over 0.05 eV. The gap's narrowing by carriers missed our check: for Si in β-Ga₂O₃ and Zn in GaAs, HSE06 gave only about 12% of that inferred from measurements, and the meta-GGAs about 5%. Which of a dopant's carriers are bound, and its own levels, weren't checked against measurements, and one dopant in a cell can't be a mixture of charge states. Mo on 6.25% of In₂O₃'s In sites has no free electrons here in HSE06, though measured Mo-doped films have 2 to 5×10²⁰ cm⁻³. In our tests on F in ZnO and Al in Si, a cutoff of 620 eV with finer grids moved the meta-GGAs' change of gap, Fermi level and mass by at most 1%. For Al in 54 atoms of Si, a finer k-mesh moved HSE06's by 3%, 1% and under 1%. The array's shape matters. For 147 dopants in two shapes of cell, scaled to one concentration, r²SCAN's change of gap differed by a median of 0.012 eV (28% of it), and for one in ten by over 0.04 eV, or more than its own size. Between two shapes of cell, for 120 donors and acceptors in r²SCAN, the dopant's effect on the Fermi level differed by a median of 0.006 eV (2% of its depth), and for one in ten by over 0.04 eV (9%). Its effect on the mass differed by under 4% of the mass for nine in ten. ", "HSE06, a screened hybrid": {"k_mesh": "3×3×3, through Γ", "spin": "It was run without spin.", "outcome": "The dopant mixes so strongly with the host's conduction band that its electrons are neither clearly free nor clearly bound, so they are given no number, Fermi level or mass.", "undoped_gap_eV": 3.228, "conduction_edge": {"note": "It isn't well defined, since the dopant spreads its weight over levels that lie well apart.", "split_between": [{"shift_eV": -2.74, "weight_percent": 39}, {"shift_eV": 0.475, "weight_percent": 55}]}, "valence_edge": {"shift_eV": -0.077, "weight_kept_percent": 84, "on_the_dopant_percent": 0.5, "split_between": [{"shift_eV": -0.245, "weight_percent": 22}, {"shift_eV": -0.188, "weight_percent": 8}, {"shift_eV": 0.021, "weight_percent": 52}]}, "conduction_band_at_the_level_that_one_electron_for_each_dopant_would_reach": {"slope_over_the_undoped_band's": 0.8, "with_only_the_seven_nearest_put_down_to_the_array": 0.79, "with_the_array's_own_slowing": 0.66, "weight_kept_percent": 67, "on_the_dopant_percent": 11.0, "mostly_in_its_shell": "p", "on_the_replaced_atom_when_undoped_percent": 3.3}, "impurity_bands_in_the_gap": [{"range_at_its_few_k_points_eV": [0.56, 1.8], "on_the_dopant_percent": 32, "on_its_neighbours_percent": 49, "can_hold_electrons": 2}], "dopant's_own_levels": [{"shell": "p", "range_at_its_few_k_points_eV": [5.72, 7.0], "on_the_dopant_percent": 39}], "energies_looked_at_eV": [-1.0, 6.8], "notes": ["Its k-mesh is too coarse to give a wide band's mean level or filling, and may part one such band into several entries."]}, "r²SCAN, a meta-GGA": {"k_mesh": "6×6×6, shifted off Γ", "spin": "It was run without spin.", "outcome": "The dopant mixes so strongly with the host's conduction band that its electrons are neither clearly free nor clearly bound, so they are given no number, Fermi level or mass.", "undoped_gap_eV": 2.006, "conduction_edge": {"note": "It isn't well defined, since the dopant spreads its weight over levels that lie well apart.", "split_between": [{"shift_eV": -1.92, "weight_percent": 35}, {"shift_eV": 0.74, "weight_percent": 50}]}, "valence_edge": {"shift_eV": -0.076, "weight_kept_percent": 87, "on_the_dopant_percent": 0.6, "split_between": [{"shift_eV": -0.236, "weight_percent": 24}, {"shift_eV": -0.177, "weight_percent": 7}, {"shift_eV": -0.013, "weight_percent": 11}, {"shift_eV": 0.027, "weight_percent": 43}]}, "conduction_band_at_the_level_that_one_electron_for_each_dopant_would_reach": {"slope_over_the_undoped_band's": 0.76, "with_only_the_seven_nearest_put_down_to_the_array": 0.75, "with_the_array's_own_slowing": 0.62, "weight_kept_percent": 66, "on_the_dopant_percent": 11.0, "mostly_in_its_shell": "p", "on_the_replaced_atom_when_undoped_percent": 3.3}, "impurity_bands_in_the_gap": [{"mean_eV": 1.09, "range_eV": [0.16, 1.53], "filled_percent": 100, "on_the_dopant_percent": 29, "on_its_neighbours_percent": 49, "can_hold_electrons": 2}], "dopant's_own_levels": [{"shell": "s", "lies": "in the gap", "mean_eV": 1.14, "range_eV": [0.37, 1.53], "filled_percent": 100, "on_the_dopant_percent": 29}, {"shell": "p", "lies": "in the conduction band", "mean_eV": 5.08, "range_eV": [4.17, 5.87], "filled_percent": 0, "on_the_dopant_percent": 37}], "energies_looked_at_eV": [-1.1, 5.6]}, "TASK, a meta-GGA made for band gaps": {"k_mesh": "6×6×6, shifted off Γ", "spin": "It was run without spin.", "outcome": "Each dopant gives 1 free electron to the host's conduction band, or 3.1×10²¹ cm⁻³.", "undoped_gap_eV": 2.893, "gap_change_eV": 0.582, "conduction_edge": {"shift_eV": 0.505, "weight_kept_percent": 58, "on_the_dopant_percent": 10.0, "split_between": [{"shift_eV": -2.628, "weight_percent": 34}, {"shift_eV": 0.505, "weight_percent": 58}]}, "valence_edge": {"shift_eV": -0.077, "weight_kept_percent": 87, "on_the_dopant_percent": 0.5, "split_between": [{"shift_eV": -0.233, "weight_percent": 23}, {"shift_eV": -0.026, "weight_percent": 12}, {"shift_eV": 0.019, "weight_percent": 44}]}, "free_electrons": {"with_the_dopant": {"fermi_level_above_the_conduction_edge_eV": 1.117, "fermi_level_above_the_valence_edge_eV": 4.593, "absorption_edge's_rise_eV": 1.689, "optical_mass_in_electron_masses": 0.809, "unscreened_plasma_energy_eV": 2.29}, "undoped_in_a_uniform_background": {"gap_change_eV": -0.104, "fermi_level_above_the_conduction_edge_eV": 1.843, "absorption_edge's_rise_eV": 1.728, "optical_mass_in_electron_masses": 0.598, "unscreened_plasma_energy_eV": 2.67}, "undoped_with_rigid_bands": {"fermi_level_above_the_conduction_edge_eV": 1.801, "absorption_edge's_rise_eV": 1.791, "optical_mass_in_electron_masses": 0.612, "optical_mass_by_axis": {"across c": 0.628, "along c": 0.583}, "unscreened_plasma_energy_eV": 2.64, "states_at_the_fermi_level_per_eV_cm3": 3.8e+21}}, "band_at_the_fermi_surface": {"slope_over_the_undoped_band's": 0.76, "with_only_the_seven_nearest_put_down_to_the_array": 0.75, "with_the_array's_own_slowing": 0.62, "weight_kept_percent": 66, "on_the_dopant_percent": 11.0, "mostly_in_its_shell": "p", "on_the_replaced_atom_when_undoped_percent": 3.1}, "impurity_bands_in_the_gap": [{"mean_eV": 1.18, "range_eV": [0.34, 1.6], "filled_percent": 100, "on_the_dopant_percent": 29, "on_its_neighbours_percent": 50, "can_hold_electrons": 2}], "dopant's_own_levels": [{"shell": "s", "lies": "in the gap", "mean_eV": 1.2, "range_eV": [0.51, 1.6], "filled_percent": 100, "on_the_dopant_percent": 30}, {"shell": "p", "lies": "in the conduction band", "mean_eV": 5.76, "range_eV": [4.79, 6.74], "filled_percent": 0, "on_the_dopant_percent": 38}], "energies_looked_at_eV": [-0.9, 7.0], "notes": ["The dopant's effect on the Fermi level's depth is uncertain. Against the uniform background it's -0.73 eV by the sampled k-points, but -0.77 eV by the two cells' own k-meshes, of a depth of 1.12 eV.", "The mass with the dopant is rough, and may change much with the cell, since the band keeps only 66% of its weight at the sampled k-points."]}, "LAK, a meta-GGA made for gaps and bonding": {"k_mesh": "6×6×6, shifted off Γ", "spin": "It was run without spin.", "outcome": "The dopant mixes so strongly with the host's conduction band that its electrons are neither clearly free nor clearly bound, so they are given no number, Fermi level or mass.", "undoped_gap_eV": 2.266, "conduction_edge": {"note": "It isn't well defined, since the dopant spreads its weight over levels that lie well apart.", "split_between": [{"shift_eV": -2.06, "weight_percent": 39}, {"shift_eV": 0.741, "weight_percent": 52}]}, "valence_edge": {"shift_eV": -0.072, "weight_kept_percent": 86, "on_the_dopant_percent": 0.5, "split_between": [{"shift_eV": -0.236, "weight_percent": 23}, {"shift_eV": -0.176, "weight_percent": 7}, {"shift_eV": -0.012, "weight_percent": 11}, {"shift_eV": 0.031, "weight_percent": 43}]}, "conduction_band_at_the_level_that_one_electron_for_each_dopant_would_reach": {"slope_over_the_undoped_band's": 0.76, "with_only_the_seven_nearest_put_down_to_the_array": 0.75, "with_the_array's_own_slowing": 0.62, "weight_kept_percent": 66, "on_the_dopant_percent": 11.0, "mostly_in_its_shell": "p", "on_the_replaced_atom_when_undoped_percent": 3.6}, "impurity_bands_in_the_gap": [{"mean_eV": 1.17, "range_eV": [0.28, 1.6], "filled_percent": 100, "on_the_dopant_percent": 30, "on_its_neighbours_percent": 48, "can_hold_electrons": 2}], "dopant's_own_levels": [{"shell": "s", "lies": "in the gap", "mean_eV": 1.18, "range_eV": [0.47, 1.6], "filled_percent": 100, "on_the_dopant_percent": 31}, {"shell": "p", "lies": "in the conduction band", "mean_eV": 5.34, "range_eV": [4.45, 6.15], "filled_percent": 0, "on_the_dopant_percent": 38}], "energies_looked_at_eV": [-1.1, 5.8]}}, "run_times": ["PBEsol relaxation of a doped cell in VASP, 24 runs (28 to 56 atoms): 55 to 730 s each on 8 vCPUs (AMD EPYC, Intel Xeon).", "r²SCAN relaxation of a doped cell in VASP, 6 runs (28 to 56 atoms): 861 to 4,812 s each on 32 vCPUs (AMD EPYC, Intel Xeon).", "r²SCAN relaxation of a doped cell in VASP, 6 runs (28 atoms): 480 to 4,787 s each on 16 vCPUs (AMD EPYC, Intel Xeon).", "r²SCAN bands of the doped cell in VASP (28 atoms): 1,117 s on 16 vCPUs (Intel Xeon).", "r²SCAN stress of the doped cell in VASP (28 atoms): 1,288 s on 16 vCPUs (AMD EPYC).", "r²SCAN stress of the undoped cell in VASP (28 atoms): 260 s on 16 vCPUs (Intel Xeon).", "r²SCAN bands of the undoped cell in VASP (28 atoms): 406 s on 16 vCPUs (AMD EPYC).", "r²SCAN bands of the undoped cell with carriers in a uniform background in VASP (28 atoms): 432 s on 16 vCPUs (AMD EPYC).", "TASK bands of the doped cell in VASP (28 atoms): 1,340 s on 16 vCPUs (AMD EPYC).", "TASK bands of the undoped cell in VASP (28 atoms): 573 s on 16 vCPUs (Intel Xeon).", "TASK bands of the undoped cell with carriers in a uniform background in VASP (28 atoms): 384 s on 16 vCPUs (Intel Xeon).", "LAK bands of the doped cell in VASP (28 atoms): 945 s on 16 vCPUs (AMD EPYC).", "LAK bands of the undoped cell in VASP (28 atoms): 308 s on 16 vCPUs (Intel Xeon).", "LAK bands of the undoped cell with carriers in a uniform background in VASP (28 atoms): 329 s on 16 vCPUs (AMD EPYC).", "HSE06 bands of the doped cell in VASP (28 atoms): 4,363 s on 32 vCPUs (AMD EPYC).", "HSE06 bands of the undoped cell in VASP (28 atoms): 2,607 s on 32 vCPUs (AMD EPYC).", "HSE06 bands of the undoped cell with carriers in a uniform background in VASP (28 atoms): 3,022 s on 32 vCPUs (AMD EPYC)."]}